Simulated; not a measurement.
{"formula": "Ag6In5Ga", "space_group": "Immm", "property": "optical response and colour of a metal", "method": {"name": "r²SCAN", "program": "dft", "known_error": "In our tests on 21 metals, its reflectance near 633 nm missed the measured one by 4 percentage points in the median, but by 19 to 28 in copper, TiN and AuAl₂, and in an earlier test by 38 in VN."}, "notes": ["The spectrum is that of independent particles, without local fields or spin–orbit coupling. The free electrons' damping isn't calculated, but taken as 0.1 eV. The transitions between bands are smeared by 0.1 eV, and their lifetimes, which would smooth peaks and dips, are left out.", "A reflectance is a flat surface's at normal incidence, and the colour is that of its mirror reflection in daylight. They and ε are means over polarisations. The film is free-standing and has that mean ε, and the sunlight is AM1.5G. The sphere is far smaller than the wavelength, and a value for a range is a mean over photon energy. The dip is the lowest clear local minimum from 390 to 750 nm, and its place is only rough.", "r²SCAN puts the filled d bands of Ag too high, so any transitions from them begin too low, in a true metal by some tenths of an eV.", "The lowest plasmon is taken as the first energy at which ε₁ rises through zero with an ε₂ under 2, or under 5 if that zero is sharp. The strongest peak of energy loss can lie far higher. Over 8 eV ε₁ often grazes zero, so the plasmon can be many eV wide, and another zero could have counted. Its energy hasn't been tested against measurement."], "structure": {"cell": {"a": 4.298, "b": 8.619, "c": 12.885}, "sites": [["Ag", "4g", 0, 0.2468, 0], ["Ag", "8l", 0, 0.25, 0.3353], ["In", "2b", 0, 0.5, 0.5], ["In", "4i", 0, 0, 0.1714], ["In", "4j", 0.5, 0, 0.3431], ["Ga", "2c", 0.5, 0.5, 0]], "relaxed_in": "r²SCAN", "starting_structure": "a calculated one from the Alexandria database"}, "values": {"unscreened_plasma_energy_of_free_electrons_eV": 8.38, "least_unscreened_plasma_energy_over_polarisations_eV": 7.64, "polarisation_of_plasmon_and_onset": "along a", "lowest_plasmon_eV": 10.02, "interband_onset_eV": null, "reflectance_percent": {"450 nm": 79, "550 nm": 71, "633 nm": 77, "650 nm": 78}, "permittivity_at_633_nm": {"ε1": -20, "ε2": 14}, "dip_in_reflectance": {"wavelength_nm": 550, "reflectance_percent": 71}, "interband_ε2": {"0.5 eV": 62, "0.75 eV": 21, "1 eV": 14, "1.25 eV": 13, "1.5 eV": 14, "2 eV": 13, "3 eV": 6.8, "5 eV": 2.9}, "plasmonic_quality_−ε1/ε2_at_633_nm": 1.4, "colour_CIELAB": {"L*": 89, "a*": 3, "b*": -5, "C*": 6}, "sunlight_absorbed_by_an_opaque_piece_percent": 16, "daylight_through_a_10_nm_film_percent": 24, "width_of_hyperbolic_range_eV": 0.0, "absorption_of_a_small_sphere_in_water_um2_per_um3": {"400 to 700 nm": 11, "700 to 1350 nm": 1.6}, "mean_interband_ε2_from_800_to_2500_nm": 20}, "ground_state": {"method": "r²SCAN", "program": "dft", "energy_above_hull_meV_per_atom": 81, "magnetic_order": "none"}, "notes_on_the_results": {"notes": ["The free electrons' plasma energy is 8.38 eV (8.8 along a, 7.6 along b and 8.6 along c). The plasmon is given for light polarised along a, where the crystal conducts best. With the transitions between bands, the lowest plasmon lies at 10.02 eV, where that polarisation's ε₁ rises through zero and ε₂, with the free electrons' part, is 1.2.", "For light polarised along a, the ε₂ of the transitions between bands is already over 1 at 0.3 eV, the lowest energy that is looked at, so no onset is given. A clear window, in which it stays under 1 just above the plasmon, is looked for only where the plasmon lies under 5 eV.", "At 633 nm, by axis, ε is −26 + 17i along a, −8.3 + 8.1i along b and −26 + 17i along c. Depending on the polarisation, it reflects 82% along a, 66% along b and 82% along c, a contrast of 16 points.", "Between 0.5 and 5 eV, a small sphere of it in water absorbs with its most prominent peak at 2.14 eV, where its cross-section for each volume is 11 μm² per μm³ and ε is −4.1 + 9.9i for the polarisation that absorbs most. By 5 eV that cross-section has risen further, to 171. The sphere's plasmon needs ε₁ near −3.5 and a small ε₂.", "From 2.29 eV to 2.44 eV, ε₁ is negative for one polarisation and positive for another. But to count as hyperbolic it has to be larger in size than ε₂ in both, and no such range is 0.05 eV wide. Within that stretch it comes nearest at 2.36 eV, where ε is −23 + 9.9i along a, 1.9 + 16i along b and −22 + 11i along c."]}, "run_times": {"this_property": ["r²SCAN single point with independent-particle optics (12 atoms, 288 k-points, 144-point k-mesh for the optics, 167 bands, k·p interpolation between the k-points): 3.6 min on 4 vCPUs (Intel Xeon)."]}}